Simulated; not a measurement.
{"formula": "Sr3CaO4", "space_group": "Cmmm", "property": "point defect", "of": {"defect": "La on Ca's site"}, "method": {"name": "HSE06 supercell at one k-point, with the atoms held where r²SCAN left them after a search in PBEsol, and corrected for its size", "program": "VASP 6.6.1, with our DFT code for the band gap and the permittivities, and pydefect 0.10.1 for the correction"}, "notes": ["Charges from +1 to −1 were calculated, in a supercell of 48 atoms whose images lie 9.5 Å apart. There, at one mean-value k-point, away from Γ, VASP relaxed ten defect structures with PBEsol, and then, with r²SCAN, the best at each charge that the defect held. A relaxation stops, often at its first step in the second functional, once it is predicted to gain under 4 meV more in the first or 8 meV in the second, and that gain is counted. One that runs out of steps may have up to 50 meV left. The size correction (after Kumagai and Oba) uses a static permittivity of 17.9 to 18.6 by axis.", "Only the nearest neighbours are listed, so longer bonds may be left out.", "The remaining notes are on the crystal's structure and ground state.", "The gap in r²SCAN is typically 20 to 30% too narrow, by our tests."], "caution": "Some of these results are doubtful; see the notes after them.", "values": {"host_band_gap_eV": 4.81, "stable_charges": [1, 0], "transition_levels": [{"charges": "+1/0", "above_valence_band_eV": 4.79, "below_conduction_band_eV": 0.02, "kind": "shallow donor"}]}, "structure": {"cell": {"a": 7.181, "b": 10.146, "c": 3.587}, "sites": [["Sr", "2a", 0, 0, 0], ["Sr", "4f", 0.25, 0.25, 0.5], ["Ca", "2b", 0.5, 0, 0], ["O", "4h", 0.2589, 0, 0.5], ["O", "4i", 0, 0.2551, 0]], "relaxed_in": "r²SCAN", "starting_structure": "a calculated one from the Alexandria database"}, "ground_state": {"method": "r²SCAN", "program": "our DFT code", "energy_above_hull_meV_per_atom": 27, "magnetic_order": "none"}, "notes_on_the_results": {"notes": ["VASP then ran HSE06 on two of the defect's structures and on the perfect cell, with the atoms held. Those are the states that were stable in r²SCAN or might become so, with any other spin that lay lowest in PBEsol but that neither of the two could hold, and the hybrid hasn't tested any other charge. The valence-band top is the perfect cell's highest level, moved by r²SCAN's step from its k-point to the true top, and the gap of 4.8 eV is HSE06's by our DFT code.", "As the Fermi level rises through the gap, the defect's charge goes from +1 to 0. (+1/0) is shallow: no deeper state of its electron was found, and a hydrogen-like model with a calculated band mass of 0.54 free-electron masses binds it by roughly 0.022 eV. No negative state was found to be stable in the gap.", "Counting from the valence-band top, the study from r²SCAN's energies, in the same gap, has (+1/0) shallow, about 0.022 eV from the conduction-band bottom by a hydrogen-like model.", "At a charge of +1, it has 6 O at 2.47 Å, where Ca had 6 O at 2.49 Å.", "In HSE06 some of the charge is in a band at a charge of 0, so that state is left out.", "Where La has a partly filled d or f shell, its levels are less sure, since its structures and spins come from semilocal functionals, and a hybrid too can misplace such a shell. At a charge of −1 the extra electrons spread widely from each of the search's usual starting structures that settled in PBEsol, whose conduction band lies too low. So four distorted starting structures were relaxed again at a k-point where that band lies 0.64 eV higher. None gave a settled structure with those electrons localised in the gap. A DX centre isn't ruled out.", "These further numbers aren't settled. A state at a charge of 0 isn't counted, since some of the charge is in a band. If it is counted, then by HSE06's own states, at +1 and 0, (+1/0) lies 0.04 eV below the conduction-band bottom. The energy of so spread an electron depends on the cell. At its one k-point, the perfect crystal's lowest empty level lies 0.43 eV above the conduction-band bottom, and the electron gains up to 0.17 eV by exchange with itself.", "A shallow level's depth isn't the hybrid's own, since the model takes its mass and permittivity from the study in r²SCAN. HSE06 often makes so wide a gap too narrow, by a few tenths of an eV or, in the widest, by over 2 eV, so levels may lie further from one edge or both than is given, and one just inside the true gap may be missed."], "on_the_method": {"known_error": "Twenty donors' levels were 0.13 eV from measured ones on average, but the eight deeper than 0.1 eV were 0.3 off and the worst 1.2."}}, "run_times": {"this_property": ["Our DFT code, r²SCAN single point (8 atoms, 80 k-points): 5 s on 4 vCPUs (AMD EPYC).", "Our DFT code, HSE06 single point with band energies, 2 runs (8 atoms, 54 k-points, bands at 1 k-point): 17 to 18 s each on 16 vCPUs (AMD EPYC).", "Our DFT code, r²SCAN single point with band energies (8 atoms, 128 k-points, bands at 4 k-points): 6 s on 4 vCPUs (AMD EPYC).", "Our DFT code, r²SCAN DFPT Γ-point phonons, permittivity and Born charges with their ground state (8 atoms, 80 k-points, further k-points of its own for the field's response): 9 s on 16 vCPUs (AMD EPYC).", "pydefect, finite-size charge corrections, 10 runs: 2 s each on 4 vCPUs, summing to 20 s.", "Its runs, timed or not, include those on the perfect crystal, and the semilocal search for the defect's structures."]}}